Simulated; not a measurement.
{"formula": "La4NiPt2", "space_group": "C2/m", "property": "electric field gradients and quadrupole couplings", "method": {"name": "r²SCAN", "program": "our DFT code", "known_error": "These runs use's own PAW data, which differ from the ground state's."}, "notes": ["The gradients are for atoms at rest. Vzz is the tensor's principal value of largest size. A coupling is the size of eQVzz/h, for the isotope's tabulated quadrupole moment Q (Stone, IAEA, INDC(NDS)-0833, 2021). A site's number counts its element's sites in the structure's order.", "Spin–orbit coupling is left out, which can move the gradients at and beside Pt. In our tests it moved some heavy elements' by next to nothing, and Bi's in Bi₂Se₃ by over half.", "We haven't compared a gradient at Pt with measurement, so the known error doesn't cover it."], "caution": "Some of these results are doubtful; see the notes after them.", "values": {"sites": {"La1": {"Vzz_1e21_V_per_m2": 6.1, "asymmetry": 0.59, "isotope": "139La", "quadrupole_coupling_size_MHz": 30.4, "highest_NQR_line_MHz": 6.27}, "La2": {"Vzz_1e21_V_per_m2": 4.6, "asymmetry": 0.11, "isotope": "139La", "quadrupole_coupling_size_MHz": 22.9, "highest_NQR_line_MHz": 4.9}, "Ni": {"Vzz_1e21_V_per_m2": -8.6, "asymmetry": 0.62, "isotope": "61Ni", "quadrupole_coupling_size_MHz": 33.7, "highest_NQR_line_MHz": 17.9}, "Pt": {"Vzz_1e21_V_per_m2": -35.2, "asymmetry": 0.24, "Vzz_axis": "towards a neighbouring Ni"}}}, "structure": {"cell": {"a": 14.501, "b": 4.371, "c": 7.396, "beta": 120.95}, "sites": [["La", "4i", 0.1466, 0, 0.7767], ["La", "4i", 0.397, 0, 0.7028], ["Ni", "2a", 0, 0, 0], ["Pt", "4i", 0.2166, 0, 0.2246]], "relaxed_in": "r²SCAN", "starting_structure": "a calculated one from the Alexandria database"}, "ground_state": {"method": "r²SCAN", "program": "our DFT code", "energy_above_hull_meV_per_atom": 57, "magnetic_order": "none"}, "notes_on_the_results": {"notes": ["By Löwdin's projections in our DFT code, Pt's d orbitals hold 8.94 electrons, and dxy + dx²−y² − (dxz + dyz)/2 − dz² is −0.01, with z along the axis of Vzz. These counts move charge from anions to cations, so they compare only between sites with like neighbours, and to about 0.03 electron. A positive imbalance makes Vzz more positive, but uneven p orbitals, which aren't counted, often outweigh it.", "The gradient at Pt is what is left of large parts that cancel.", "The gradient at Ni is less sure than the known error says. In our repeats of gradients over 0.3 × 10²¹ V/m² that passed our other checks, our DFT code's and VASP's sizes differed by over a quarter at 17 of 48 sites of Ni, against 4% of the sites of most other elements.", "At La1, La2 and Ni, a coarser mesh of k-points may change the gradient by up to a quarter, or by 0.04 × 10²¹ V/m² where it is small."]}, "run_times": {"this_property": ["Our DFT code, r²SCAN single point with electric field gradients (7 atoms, 2,304 k-points): 33 s on 16 vCPUs (AMD EPYC).", "Our DFT code, r²SCAN single point with electric field gradients on a coarser k-mesh as a check (7 atoms, 960 k-points): 75 s on 4 vCPUs (Intel Xeon).", "Our DFT code, r²SCAN single point (7 atoms, 480 k-points): 19 s on 16 vCPUs (AMD EPYC).", "Together these used 19 vCPU-minutes."]}}